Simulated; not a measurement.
{"formula": "Pd12Cu6Ga", "space_group": "R-3", "property": "plasma frequency and Fermi velocity", "method": {"name": "r²SCAN", "program": "The DFT code and BoltzTraP2 26.3.1", "known_error": "In our tests on 28 metals, its plasma frequencies missed the measured ones by 13% in the median and were mostly too high, most of all in the magnets Fe and FeSn, at 1.7 and 2.6 times the measured."}, "notes": ["The sums over the Fermi surface are at 300 K, without spin–orbit coupling. The plasma frequency is Drude's, unscreened. All electrons are taken to have one mean free path λ, which isn't calculated. Correlations that make electrons heavier are left out."], "caution": "Some of these results are doubtful; see the notes after them.", "structure": {"cell": {"a": 11.741, "c": 6.624}, "sites": [["Pd", "18f", 0.0149, 0.1415, 0.666], ["Pd", "18f", 0.0682, 0.5605, 0.6708], ["Cu", "18f", 0.0347, 0.2813, 0.3318], ["Ga", "3a", 0, 0, 0]], "relaxed_in": "r²SCAN", "starting_structure": "a calculated one from the Alexandria database"}, "values": {"plasma_frequency_eV": 3.44, "rms_fermi_velocity_1e5_m_per_s": 3.08, "resistivity_times_mean_free_path_1e-16_ohm_m2": 17.5, "lowest_plasma_frequency_eV": 3.0, "highest_plasma_frequency_eV": 4.18, "resistivity_times_mean_free_path_along_best_axis_1e-16_ohm_m2": 12.5, "resistivity_times_mean_free_path_along_worst_axis_1e-16_ohm_m2": 22.0}, "ground_state": {"method": "r²SCAN", "program": "dft", "energy_above_hull_meV_per_atom": 33, "magnetic_order": "none"}, "notes_on_the_results": {"notes": ["The plasma frequency is 3.00 eV in the ab plane and 4.18 along c, with a root mean square of 3.44. On their own k-mesh, these sums have 0.66 states per eV and atom at the Fermi level.", "The resistivity times λ is 22.0 × 10⁻¹⁶ Ω m² in the ab plane and 12.5 along c, with a harmonic mean of 17.5.", "A check of the slopes at some points suggests that the interpolation makes the plasma frequency about 4% too low."]}, "run_times": {"this_property": ["r²SCAN single point with band energies, 40 runs (19 atoms, 200 k-points): from 28 s (bands at 60 k-points) to 3.0 min (bands at 475 k-points) on 16 vCPUs, summing to 70 min.", "BoltzTraP2, band interpolation and Boltzmann transport, 4 runs (19 atoms): from 5 s (11 bands, 60 irreducible k-points) to 14 s (13 bands, 1,128 irreducible k-points) on 4 vCPUs (AMD EPYC), summing to 35 s.", "BoltzTraP2, band interpolation and Boltzmann transport, 2 runs (19 atoms, 13 bands): 33 s (3,299 irreducible k-points) and 5.6 min (10,451 irreducible k-points) on 32 vCPUs (AMD EPYC).", "Together these used 22 vCPU-hours."]}}